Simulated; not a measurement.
{"material": "amorphous Sc₀.₈Ba₀.₂O₁.₄ on 4H-SiC", "family": "amorphous insulators on GaN and silicon carbide", "design": {"channel": "4H-SiC", "host": "Sc", "guest": "Ba", "share": 0.2, "nitrogen": 0}, "what": "one periodic stack of amorphous Sc₀.₈Ba₀.₂O₁.₄ and 4H-SiC(0001), with two interfaces", "formula": "Ba8Sc32C120H24O68Si120", "method": "Quenched from the melt with the learned potential PET-MAD, and partly relaxed in r²SCAN with the channel's inner planes held. The barriers use this stack's line-up, HSE06 edges for the channel, and dielectric-dependent PBE0 edges for the vibrating glass. The channel is two mirrored halves, whose backs are capped with hydrogen and face each other across a gap.", "check_against_measurements": {"summary": "Barriers for holes were compared with 18 photoemission values from three groups, mostly of simple oxides on GaN. A change of insulator within one group's values was 0.63 eV off, against 1.03 eV for predicting no change, but among the metal oxides alone it was hardly better than predicting no change. Barriers for electrons failed the same check (1.6 eV off, no better than no change), and oxynitrides, the interface's own dipole and the other properties are unchecked.", "properties": {"barrier for holes": {"bar": "missed, with an error in a change of 0.63 eV, where 0.5 was allowed and predicting no change gives 1.03", "least_change_taken_as_resolved": "0.65 eV"}}, "failed": {"barrier for electrons": "an error in a change of 1.63 eV, against a bar of 0.50 and 1.60 for predicting no change"}}, "known_limit": "Against 12 measured cases on GaN and SiC, ten of this method's conduction edges were within about 0.8 eV, as often high as low. MgO's was about 3 eV too low, and that of an oxide of Al and Ti 1.5 eV too high. So a change in the barrier for electrons between insulators was no better than predicting none.", "caveats": ["By our own rule, a cell is partly crystallised if its cations' strongest Bragg peak is over half a perfect crystal's. Glassy ones have 0.15 to 0.4 of it, and some lie between.", "The hybrid's gaps of these glasses can miss those of real films by about 2 eV either way. Silica's is 9.9 eV against a measured 8.9 (Afanas'ev and Stesmans, 2000), and MgO's barriers on GaN are 2.3 eV for holes and 0.1 for electrons, against a measured 1.2 and 2.8 (Supardan and colleagues, 2019)."], "quench_ps": 13.8, "partly_crystallised": false, "strongest_bragg_peak_of_the_cations": 0.251, "barriers_ev": {"electrons": 0.544, "holes": 1.925}, "r2scan_gap_at_one_k_point_ev": 1.896, "largest_force_left_ev_angstrom": 0.075, "structure_from_learned_potential": {"lattice_angstrom": [[9.228, 5.328, 0.0], [-9.228, 5.328, 0.0], [0.0, 0.0, 49.651]], "sites_fractional": [["Si", 0.0015, 0.5042, 0.5515], ["Si", 0.1691, 0.8379, 0.5525], ["Si", 0.0031, 0.004, 0.5523], ["Si", 0.1695, 0.3379, 0.5514], ["Si", 0.3351, 0.6709, 0.552], ["Si", 0.3344, 0.1695, 0.5535], ["Si", 0.5015, 0.5054, 0.5532], ["Si", 0.6683, 0.8379, 0.5519], ["Si", 0.5023, 0.0021, 0.552], ["Si", 0.6677, 0.3356, 0.5528], ["Si", 0.8344, 0.6701, 0.5517], ["Si", 0.8353, 0.1704, 0.5514], ["C", 0.1678, 0.6709, 0.5395], ["C", 0.3353, 0.0028, 0.54], ["C", 0.1683, 0.1696, 0.5396], ["C", 0.3346, 0.5043, 0.5393], ["C", 0.5016, 0.8358, 0.5392], ["C", 0.5008, 0.3358, 0.5403], ["C", 0.669, 0.6714, 0.5395], ["C", 0.8363, 0.0039, 0.5394], ["C", 0.668, 0.1687, 0.5394], ["C", 0.8343, 0.5029, 0.5395], ["C", 0.0028, 0.8373, 0.5397], ["C", 0.0011, 0.3369, 0.5392], ["Si", 0.1668, 0.6675, 0.5013], ["Si", 0.3336, 0.0006, 0.5016], ["Si", 0.1671, 0.1671, 0.5015], ["Si", 0.3337, 0.5008, 0.5014], ["Si", 0.5002, 0.8334, 0.5012], ["Si", 0.4999, 0.3336, 0.502], ["Si", 0.6668, 0.6673, 0.5015], ["Si", 0.8339, 0.0006, 0.5013], ["Si", 0.6666, 0.1669, 0.5013], ["Si", 0.8331, 0.5004, 0.5014], ["Si", 0.0006, 0.8341, 0.5014], ["Si", 0.0, 0.3339, 0.5011], ["C", 0.1667, 0.5, 0.4887], ["C", 0.3333, 0.8333, 0.4887], ["C", 0.1667, 1.0, 0.4887], ["C", 0.3333, 0.3333, 0.4887], ["C", 0.5, 0.6667, 0.4887], ["C", 0.5, 0.1667, 0.4887], ["C", 0.6667, 0.5, 0.4887], ["C", 0.8333, 0.8333, 0.4887], ["C", 0.6667, 1.0, 0.4887], ["C", 0.8333, 0.3333, 0.4887], ["C", 0.0, 0.6667, 0.4887], ["C", 0.0, 0.1667, 0.4887], ["Si", 0.1667, 0.5, 0.4505], ["Si", 0.3333, 0.8333, 0.4505], ["Si", 0.1667, 1.0, 0.4505], ["Si", 0.3333, 0.3333, 0.4505], ["Si", 0.5, 0.6667, 0.4505], ["Si", 0.5, 0.1667, 0.4505], ["Si", 0.6667, 0.5, 0.4505], ["Si", 0.8333, 0.8333, 0.4505], ["Si", 0.6667, 1.0, 0.4505], ["Si", 0.8333, 0.3333, 0.4505], ["Si", 0.0, 0.6667, 0.4505], ["Si", 0.0, 0.1667, 0.4505], ["C", 0.1667, 0.6667, 0.4378], ["C", 0.3333, 0.0, 0.4378], ["C", 0.1667, 0.1667, 0.4378], ["C", 0.3333, 0.5, 0.4378], ["C", 0.5, 0.8333, 0.4378], ["C", 0.5, 0.3333, 0.4378], ["C", 0.6667, 0.6667, 0.4378], ["C", 0.8333, 0.0, 0.4378], ["C", 0.6667, 0.1667, 0.4378], ["C", 0.8333, 0.5, 0.4378], ["C", 0.0, 0.8333, 0.4378], ["C", 0.0, 0.3333, 0.4378], ["Si", 0.1667, 0.6667, 0.3998], ["Si", 0.3333, 0.0, 0.3998], ["Si", 0.1667, 0.1667, 0.3998], ["Si", 0.3333, 0.5, 0.3998], ["Si", 0.5, 0.8333, 0.3998], ["Si", 0.5, 0.3333, 0.3998], ["Si", 0.6667, 0.6667, 0.3998], ["Si", 0.8333, 0.0, 0.3998], ["Si", 0.6667, 0.1667, 0.3998], ["Si", 0.8333, 0.5, 0.3998], ["Si", 0.0, 0.8333, 0.3998], ["Si", 0.0, 0.3333, 0.3998], ["C", 1.0, 0.5, 0.3872], ["C", 0.1667, 0.8333, 0.3872], ["C", 0.0, 0.0, 0.3872], ["C", 0.1667, 0.3333, 0.3872], ["C", 0.3333, 0.6667, 0.3872], ["C", 0.3333, 0.1667, 0.3872], ["C", 0.5, 0.5, 0.3872], ["C", 0.6667, 0.8333, 0.3872], ["C", 0.5, 1.0, 0.3872], ["C", 0.6667, 0.3333, 0.3872], ["C", 0.8333, 0.6667, 0.3872], ["C", 0.8333, 0.1667, 0.3872], ["Si", 1.0, 0.5, 0.3491], ["Si", 0.1667, 0.8333, 0.3491], ["Si", 0.0, 0.0, 0.3491], ["Si", 0.1667, 0.3333, 0.3491], ["Si", 0.3333, 0.6667, 0.3491], ["Si", 0.3333, 0.1667, 0.3491], ["Si", 0.5, 0.5, 0.3491], ["Si", 0.6667, 0.8333, 0.3491], ["Si", 0.5, 1.0, 0.3491], ["Si", 0.6667, 0.3333, 0.3491], ["Si", 0.8333, 0.6667, 0.3491], ["Si", 0.8333, 0.1667, 0.3491], ["C", 0.1667, 0.6667, 0.3364], ["C", 0.3333, 0.0, 0.3364], ["C", 0.1667, 0.1667, 0.3364], ["C", 0.3333, 0.5, 0.3364], ["C", 0.5, 0.8333, 0.3364], ["C", 0.5, 0.3333, 0.3364], ["C", 0.6667, 0.6667, 0.3364], ["C", 0.8333, 0.0, 0.3364], ["C", 0.6667, 0.1667, 0.3364], ["C", 0.8333, 0.5, 0.3364], ["C", 0.0, 0.8333, 0.3364], ["C", 0.0, 0.3333, 0.3364], ["H", 0.1667, 0.6667, 0.3148], ["H", 0.3333, 0.0, 0.3148], ["H", 0.1667, 0.1667, 0.3148], ["H", 0.3333, 0.5, 0.3148], ["H", 0.5, 0.8333, 0.3148], ["H", 0.5, 0.3333, 0.3148], ["H", 0.6667, 0.6667, 0.3148], ["H", 0.8333, 0.0, 0.3148], ["H", 0.6667, 0.1667, 0.3148], ["H", 0.8333, 0.5, 0.3148], ["H", 0.0, 0.8333, 0.3148], ["H", 0.0, 0.3333, 0.3148], ["Si", 0.9984, 0.5002, 0.9994], ["Si", 0.1679, 0.8339, 0.0069], ["Si", 0.0037, 0.0043, 0.9986], ["Si", 0.1669, 0.336, 0.9994], ["Si", 0.3355, 0.6686, 0.9988], ["Si", 0.3342, 0.1693, 0.9985], ["Si", 0.4985, 0.4984, 0.9997], ["Si", 0.6672, 0.8317, 0.0006], ["Si", 0.5026, 0.9995, 0.9982], ["Si", 0.6699, 0.3354, 0.9985], ["Si", 0.8312, 0.6646, 0.9998], ["Si", 0.8308, 0.1632, 0.9996], ["C", 0.1673, 0.6662, 0.0124], ["C", 0.3359, 0.0019, 0.0117], ["C", 0.168, 0.1687, 0.0121], ["C", 0.3323, 0.5014, 0.0123], ["C", 0.5012, 0.834, 0.0124], ["C", 0.5004, 0.3322, 0.0121], ["C", 0.6666, 0.666, 0.013], ["C", 0.8351, 0.9986, 0.0123], ["C", 0.6658, 0.1656, 0.012], ["C", 0.8349, 0.5018, 0.0127], ["C", 0.0003, 0.8349, 0.0119], ["C", 0.9984, 0.3331, 0.0121], ["Si", 0.1667, 0.6657, 0.0512], ["Si", 0.3349, 0.0014, 0.051], ["Si", 0.167, 0.1678, 0.0503], ["Si", 0.3333, 0.5002, 0.0503], ["Si", 0.5007, 0.8336, 0.0504], ["Si", 0.5001, 0.3333, 0.0501], ["Si", 0.6662, 0.666, 0.0507], ["Si", 0.8337, 0.0001, 0.0505], ["Si", 0.6666, 0.1664, 0.0501], ["Si", 0.8329, 0.4996, 0.0505], ["Si", 0.9993, 0.8337, 0.0511], ["Si", 0.9992, 0.3329, 0.0503], ["C", 0.1667, 0.5, 0.0633], ["C", 0.3333, 0.8333, 0.0633], ["C", 0.1667, 1.0, 0.0633], ["C", 0.3333, 0.3333, 0.0633], ["C", 0.5, 0.6667, 0.0633], ["C", 0.5, 0.1667, 0.0633], ["C", 0.6667, 0.5, 0.0633], ["C", 0.8333, 0.8333, 0.0633], ["C", 0.6667, 1.0, 0.0633], ["C", 0.8333, 0.3333, 0.0633], ["C", 0.0, 0.6667, 0.0633], ["C", 0.0, 0.1667, 0.0633], ["Si", 0.1667, 0.5, 0.1014], ["Si", 0.3333, 0.8333, 0.1014], ["Si", 0.1667, 1.0, 0.1014], ["Si", 0.3333, 0.3333, 0.1014], ["Si", 0.5, 0.6667, 0.1014], ["Si", 0.5, 0.1667, 0.1014], ["Si", 0.6667, 0.5, 0.1014], ["Si", 0.8333, 0.8333, 0.1014], ["Si", 0.6667, 1.0, 0.1014], ["Si", 0.8333, 0.3333, 0.1014], ["Si", 0.0, 0.6667, 0.1014], ["Si", 0.0, 0.1667, 0.1014], ["C", 0.1667, 0.6667, 0.1141], ["C", 0.3333, 0.0, 0.1141], ["C", 0.1667, 0.1667, 0.1141], ["C", 0.3333, 0.5, 0.1141], ["C", 0.5, 0.8333, 0.1141], ["C", 0.5, 0.3333, 0.1141], ["C", 0.6667, 0.6667, 0.1141], ["C", 0.8333, 0.0, 0.1141], ["C", 0.6667, 0.1667, 0.1141], ["C", 0.8333, 0.5, 0.1141], ["C", 0.0, 0.8333, 0.1141], ["C", 0.0, 0.3333, 0.1141], ["Si", 0.1667, 0.6667, 0.1521], ["Si", 0.3333, 0.0, 0.1521], ["Si", 0.1667, 0.1667, 0.1521], ["Si", 0.3333, 0.5, 0.1521], ["Si", 0.5, 0.8333, 0.1521], ["Si", 0.5, 0.3333, 0.1521], ["Si", 0.6667, 0.6667, 0.1521], ["Si", 0.8333, 0.0, 0.1521], ["Si", 0.6667, 0.1667, 0.1521], ["Si", 0.8333, 0.5, 0.1521], ["Si", 0.0, 0.8333, 0.1521], ["Si", 0.0, 0.3333, 0.1521], ["C", 1.0, 0.5, 0.1647], ["C", 0.1667, 0.8333, 0.1647], ["C", 0.0, 0.0, 0.1647], ["C", 0.1667, 0.3333, 0.1647], ["C", 0.3333, 0.6667, 0.1647], ["C", 0.3333, 0.1667, 0.1647], ["C", 0.5, 0.5, 0.1647], ["C", 0.6667, 0.8333, 0.1647], ["C", 0.5, 1.0, 0.1647], ["C", 0.6667, 0.3333, 0.1647], ["C", 0.8333, 0.6667, 0.1647], ["C", 0.8333, 0.1667, 0.1647], ["Si", 1.0, 0.5, 0.2028], ["Si", 0.1667, 0.8333, 0.2028], ["Si", 0.0, 0.0, 0.2028], ["Si", 0.1667, 0.3333, 0.2028], ["Si", 0.3333, 0.6667, 0.2028], ["Si", 0.3333, 0.1667, 0.2028], ["Si", 0.5, 0.5, 0.2028], ["Si", 0.6667, 0.8333, 0.2028], ["Si", 0.5, 1.0, 0.2028], ["Si", 0.6667, 0.3333, 0.2028], ["Si", 0.8333, 0.6667, 0.2028], ["Si", 0.8333, 0.1667, 0.2028], ["C", 0.1667, 0.6667, 0.2155], ["C", 0.3333, 0.0, 0.2155], ["C", 0.1667, 0.1667, 0.2155], ["C", 0.3333, 0.5, 0.2155], ["C", 0.5, 0.8333, 0.2155], ["C", 0.5, 0.3333, 0.2155], ["C", 0.6667, 0.6667, 0.2155], ["C", 0.8333, 0.0, 0.2155], ["C", 0.6667, 0.1667, 0.2155], ["C", 0.8333, 0.5, 0.2155], ["C", 0.0, 0.8333, 0.2155], ["C", 0.0, 0.3333, 0.2155], ["H", 0.1667, 0.6667, 0.2371], ["H", 0.3333, 0.0, 0.2371], ["H", 0.1667, 0.1667, 0.2371], ["H", 0.3333, 0.5, 0.2371], ["H", 0.5, 0.8333, 0.2371], ["H", 0.5, 0.3333, 0.2371], ["H", 0.6667, 0.6667, 0.2371], ["H", 0.8333, 0.0, 0.2371], ["H", 0.6667, 0.1667, 0.2371], ["H", 0.8333, 0.5, 0.2371], ["H", 0.0, 0.8333, 0.2371], ["H", 0.0, 0.3333, 0.2371], ["Sc", 0.378, 0.712, 0.7143], ["Sc", 0.8517, 0.0654, 0.6725], ["O", 0.6428, 0.4967, 0.9155], ["O", 0.0028, 0.0046, 0.586], ["O", 0.745, 0.5447, 0.6826], ["Sc", 0.6707, 0.0154, 0.6109], ["O", 0.5005, 0.5034, 0.9675], ["O", 0.8307, 0.6734, 0.9673], ["O", 0.0012, 0.1676, 0.923], ["Sc", 0.5107, 0.6953, 0.6543], ["O", 0.4802, 0.754, 0.7498], ["O", 0.0356, 0.371, 0.7555], ["O", 0.0222, 0.347, 0.6295], ["Sc", 0.6606, 0.4269, 0.7682], ["Sc", 0.3432, 0.8477, 0.6112], ["O", 0.845, 0.6812, 0.5849], ["O", 0.6973, 0.1876, 0.6375], ["O", 0.7161, 0.061, 0.7494], ["O", 0.0224, 0.2327, 0.6894], ["Sc", 0.8422, 0.9857, 0.9396], ["O", 0.8076, 0.8152, 0.9158], ["O", 0.3925, 0.3629, 0.6783], ["O", 0.6794, 0.334, 0.5853], ["Sc", 0.7636, 0.3698, 0.6675], ["O", 0.5959, 0.4803, 0.8006], ["O", 0.8316, 0.1521, 0.9665], ["O", 0.0078, 0.5051, 0.9667], ["O", 0.0036, 0.5078, 0.5851], ["Sc", 0.5545, 0.4949, 0.7], ["Sc", 0.1911, 0.1993, 0.9419], ["Sc", 0.9934, 0.6661, 0.6105], ["Sc", 0.6575, 0.6389, 0.944], ["O", 0.5016, 0.6646, 0.9193], ["Sc", 0.9762, 0.3262, 0.9453], ["O", 0.8392, 0.4984, 0.6328], ["Sc", 0.8862, 0.5791, 0.7161], ["O", 0.1705, 0.8404, 0.5865], ["O", 0.6784, 0.857, 0.585], ["Ba", 0.4997, 0.3716, 0.6217], ["O", 0.694, 0.9157, 0.8543], ["Ba", 0.5487, 0.6737, 0.8191], ["O", 0.6811, 0.543, 0.7342], ["Ba", 0.8615, 0.1823, 0.8802], ["O", 0.0404, 0.7507, 0.6859], ["O", 0.9079, 0.3784, 0.9131], ["Ba", 0.7258, 0.3985, 0.8329], ["O", 0.328, 0.6797, 0.5849], ["Ba", 0.9346, 0.6138, 0.9266], ["O", 0.6709, 0.0362, 0.6899], ["Sc", 0.6339, 0.0356, 0.8309], ["Sc", 0.4647, 0.4787, 0.8999], ["O", 0.6313, 0.1702, 0.8577], ["O", 0.3447, 0.0042, 0.6348], ["O", 0.1704, 0.1801, 0.6348], ["O", 0.0091, 0.0084, 0.9657], ["Ba", 0.543, 0.2119, 0.9286], ["Sc", 0.1896, 0.0241, 0.6157], ["Sc", 0.0366, 0.3936, 0.7149], ["Sc", 0.6374, 0.1641, 0.722], ["O", 0.5059, 0.9927, 0.5852], ["O", 0.8394, 0.0125, 0.6306], ["Ba", 0.1151, 0.6218, 0.7738], ["Sc", 0.8352, 0.3413, 0.6098], ["O", 0.5366, 0.6749, 0.6949], ["O", 0.3229, 0.159, 0.5862], ["Sc", 0.1809, 0.8455, 0.7187], ["O", 0.6673, 0.8297, 0.9666], ["O", 0.573, 0.2183, 0.6861], ["O", 0.17, 0.6708, 0.6305], ["Sc", 0.6528, 0.8001, 0.8892], ["O", 0.8206, 0.3584, 0.7252], ["O", 0.1612, 0.3358, 0.9662], ["O", 0.3453, 0.8278, 0.6839], ["O", 0.8377, 0.1738, 0.5853], ["O", 0.6866, 0.7001, 0.6401], ["O", 0.3258, 0.1615, 0.9658], ["O", 0.4883, 0.8913, 0.8044], ["Sc", 0.1487, 0.6447, 0.672], ["O", 0.8639, 0.9001, 0.6862], ["Sc", 0.2003, 0.5092, 0.6103], ["O", 0.163, 0.3408, 0.5843], ["Sc", 0.8729, 0.7516, 0.6653], ["O", 0.3364, 0.6831, 0.9665], ["O", 0.0001, 0.7586, 0.7403], ["Sc", 0.513, 0.9446, 0.7654], ["O", 0.9906, 0.8331, 0.6302], ["O", 0.7888, 0.1938, 0.8094], ["O", 0.9575, 0.4716, 0.6835], ["O", 0.662, 0.9631, 0.916], ["Ba", 0.756, 0.8453, 0.7336], ["Sc", 0.8276, 0.2631, 0.7709], ["O", 0.5993, 0.2175, 0.7607], ["Sc", 0.8121, 0.8221, 0.6091], ["O", 0.3417, 0.5227, 0.6381], ["Sc", 0.2138, 0.3489, 0.6661], ["O", 0.8492, 0.4614, 0.7837], ["O", 0.2319, 0.5203, 0.6899], ["O", 0.6849, 0.3434, 0.9666], ["O", 0.1551, 0.6427, 0.7237], ["O", 0.5433, 0.6028, 0.8673], ["O", 0.5139, 0.8716, 0.6362], ["Sc", 0.5012, 0.8266, 0.9443], ["O", 0.378, 0.9412, 0.7362], ["Sc", 0.5039, 0.0263, 0.665], ["Sc", 0.0195, 0.1797, 0.6107], ["O", 0.5026, 0.5168, 0.585], ["O", 0.4973, 0.9907, 0.9654], ["O", 0.3239, 0.2774, 0.9114]]}, "structure_after_r2scan": {"lattice_angstrom": [[9.228, 5.328, 0.0], [-9.228, 5.328, 0.0], [0.0, 0.0, 49.651]], "sites_fractional": [["Si", 0.9999, 0.5006, 0.5512], ["Si", 0.1672, 0.8344, 0.5522], ["Si", 0.001, 0.0003, 0.5523], ["Si", 0.1677, 0.3339, 0.5512], ["Si", 0.3333, 0.667, 0.5517], ["Si", 0.3325, 0.1659, 0.5534], ["Si", 0.4997, 0.5022, 0.5533], ["Si", 0.6666, 0.8345, 0.5517], ["Si", 0.5003, 0.9989, 0.5519], ["Si", 0.6664, 0.3332, 0.5525], ["Si", 0.8326, 0.6667, 0.5515], ["Si", 0.8334, 0.1669, 0.5512], ["C", 0.1663, 0.6678, 0.5394], ["C", 0.3338, 0.0001, 0.54], ["C", 0.1668, 0.1663, 0.5397], ["C", 0.333, 0.5008, 0.5393], ["C", 0.5, 0.8329, 0.5392], ["C", 0.4993, 0.3331, 0.5404], ["C", 0.6672, 0.6683, 0.5395], ["C", 0.8347, 0.0009, 0.5395], ["C", 0.6664, 0.1661, 0.5395], ["C", 0.8329, 0.5002, 0.5393], ["C", 0.001, 0.8342, 0.5396], ["C", 0.9997, 0.3337, 0.5392], ["Si", 0.1665, 0.6669, 0.5013], ["Si", 0.3334, 0.0001, 0.5016], ["Si", 0.1668, 0.1665, 0.5015], ["Si", 0.3334, 0.5001, 0.5014], ["Si", 0.4999, 0.8329, 0.5012], ["Si", 0.4996, 0.3331, 0.502], ["Si", 0.6665, 0.6668, 0.5015], ["Si", 0.8337, 0.0001, 0.5013], ["Si", 0.6663, 0.1663, 0.5014], ["Si", 0.8329, 0.5, 0.5013], ["Si", 0.0004, 0.8337, 0.5014], ["Si", 0.9998, 0.3333, 0.5011], ["C", 0.1667, 0.5, 0.4887], ["C", 0.3333, 0.8333, 0.4887], ["C", 0.1667, 1.0, 0.4887], ["C", 0.3333, 0.3333, 0.4887], ["C", 0.5, 0.6667, 0.4887], ["C", 0.5, 0.1667, 0.4887], ["C", 0.6667, 0.5, 0.4887], ["C", 0.8333, 0.8333, 0.4887], ["C", 0.6667, 1.0, 0.4887], ["C", 0.8333, 0.3333, 0.4887], ["C", 0.0, 0.6667, 0.4887], ["C", 0.0, 0.1667, 0.4887], ["Si", 0.1667, 0.5, 0.4505], ["Si", 0.3333, 0.8333, 0.4505], ["Si", 0.1667, 1.0, 0.4505], ["Si", 0.3333, 0.3333, 0.4505], ["Si", 0.5, 0.6667, 0.4505], ["Si", 0.5, 0.1667, 0.4505], ["Si", 0.6667, 0.5, 0.4505], ["Si", 0.8333, 0.8333, 0.4505], ["Si", 0.6667, 1.0, 0.4505], ["Si", 0.8333, 0.3333, 0.4505], ["Si", 0.0, 0.6667, 0.4505], ["Si", 0.0, 0.1667, 0.4505], ["C", 0.1667, 0.6667, 0.4378], ["C", 0.3333, 0.0, 0.4378], ["C", 0.1667, 0.1667, 0.4378], ["C", 0.3333, 0.5, 0.4378], ["C", 0.5, 0.8333, 0.4378], ["C", 0.5, 0.3333, 0.4378], ["C", 0.6667, 0.6667, 0.4378], ["C", 0.8333, 0.0, 0.4378], ["C", 0.6667, 0.1667, 0.4378], ["C", 0.8333, 0.5, 0.4378], ["C", 0.0, 0.8333, 0.4378], ["C", 0.0, 0.3333, 0.4378], ["Si", 0.1667, 0.6667, 0.3998], ["Si", 0.3333, 0.0, 0.3998], ["Si", 0.1667, 0.1667, 0.3998], ["Si", 0.3333, 0.5, 0.3998], ["Si", 0.5, 0.8333, 0.3998], ["Si", 0.5, 0.3333, 0.3998], ["Si", 0.6667, 0.6667, 0.3998], ["Si", 0.8333, 0.0, 0.3998], ["Si", 0.6667, 0.1667, 0.3998], ["Si", 0.8333, 0.5, 0.3998], ["Si", 0.0, 0.8333, 0.3998], ["Si", 0.0, 0.3333, 0.3998], ["C", 1.0, 0.5, 0.3872], ["C", 0.1667, 0.8333, 0.3872], ["C", 0.0, 0.0, 0.3872], ["C", 0.1667, 0.3333, 0.3872], ["C", 0.3333, 0.6667, 0.3872], ["C", 0.3333, 0.1667, 0.3872], ["C", 0.5, 0.5, 0.3872], ["C", 0.6667, 0.8333, 0.3872], ["C", 0.5, 1.0, 0.3872], ["C", 0.6667, 0.3333, 0.3872], ["C", 0.8333, 0.6667, 0.3872], ["C", 0.8333, 0.1667, 0.3872], ["Si", 1.0, 0.5, 0.3491], ["Si", 0.1667, 0.8333, 0.3491], ["Si", 0.0, 0.0, 0.3491], ["Si", 0.1667, 0.3333, 0.3491], ["Si", 0.3333, 0.6667, 0.3491], ["Si", 0.3333, 0.1667, 0.3491], ["Si", 0.5, 0.5, 0.3491], ["Si", 0.6667, 0.8333, 0.3491], ["Si", 0.5, 1.0, 0.3491], ["Si", 0.6667, 0.3333, 0.3491], ["Si", 0.8333, 0.6667, 0.3491], ["Si", 0.8333, 0.1667, 0.3491], ["C", 0.1667, 0.6667, 0.3364], ["C", 0.3333, 0.0, 0.3364], ["C", 0.1667, 0.1667, 0.3364], ["C", 0.3333, 0.5, 0.3364], ["C", 0.5, 0.8333, 0.3364], ["C", 0.5, 0.3333, 0.3364], ["C", 0.6667, 0.6667, 0.3364], ["C", 0.8333, 0.0, 0.3364], ["C", 0.6667, 0.1667, 0.3364], ["C", 0.8333, 0.5, 0.3364], ["C", 0.0, 0.8333, 0.3364], ["C", 0.0, 0.3333, 0.3364], ["H", 0.1667, 0.6667, 0.3148], ["H", 0.3333, 0.0, 0.3148], ["H", 0.1667, 0.1667, 0.3148], ["H", 0.3333, 0.5, 0.3148], ["H", 0.5, 0.8333, 0.3148], ["H", 0.5, 0.3333, 0.3148], ["H", 0.6667, 0.6667, 0.3148], ["H", 0.8333, 0.0, 0.3148], ["H", 0.6667, 0.1667, 0.3148], ["H", 0.8333, 0.5, 0.3148], ["H", 0.0, 0.8333, 0.3148], ["H", 0.0, 0.3333, 0.3148], ["Si", 0.997, 0.4981, 0.9992], ["Si", 0.1667, 0.8321, 0.0069], ["Si", 0.0023, 0.0018, 0.999], ["Si", 0.1658, 0.3342, 0.9996], ["Si", 0.3339, 0.6665, 0.9989], ["Si", 0.3329, 0.1667, 0.9989], ["Si", 0.4965, 0.4957, 0.9999], ["Si", 0.6657, 0.8297, 0.0008], ["Si", 0.5009, 0.9976, 0.9984], ["Si", 0.6689, 0.334, 0.9986], ["Si", 0.8304, 0.6627, 0.9999], ["Si", 0.8296, 0.1617, 0.9995], ["C", 0.1659, 0.6644, 0.0124], ["C", 0.3346, 0.9998, 0.012], ["C", 0.1669, 0.1671, 0.0122], ["C", 0.3312, 0.4996, 0.0124], ["C", 0.5001, 0.8323, 0.0125], ["C", 0.4995, 0.3305, 0.0122], ["C", 0.6652, 0.6641, 0.0129], ["C", 0.8336, 0.9971, 0.0123], ["C", 0.6649, 0.1643, 0.0119], ["C", 0.834, 0.5001, 0.0127], ["C", 0.9991, 0.833, 0.0121], ["C", 0.9975, 0.3313, 0.012], ["Si", 0.1664, 0.6655, 0.0512], ["Si", 0.3346, 0.0009, 0.051], ["Si", 0.1668, 0.1675, 0.0503], ["Si", 0.3331, 0.4999, 0.0503], ["Si", 0.5006, 0.8332, 0.0504], ["Si", 0.4998, 0.3329, 0.0501], ["Si", 0.6659, 0.6656, 0.0506], ["Si", 0.8335, 0.9999, 0.0504], ["Si", 0.6664, 0.1661, 0.05], ["Si", 0.8328, 0.4993, 0.0504], ["Si", 0.9992, 0.8333, 0.0512], ["Si", 0.9989, 0.3326, 0.0502], ["C", 0.1667, 0.5, 0.0633], ["C", 0.3333, 0.8333, 0.0633], ["C", 0.1667, 1.0, 0.0633], ["C", 0.3333, 0.3333, 0.0633], ["C", 0.5, 0.6667, 0.0633], ["C", 0.5, 0.1667, 0.0633], ["C", 0.6667, 0.5, 0.0633], ["C", 0.8333, 0.8333, 0.0633], ["C", 0.6667, 1.0, 0.0633], ["C", 0.8333, 0.3333, 0.0633], ["C", 0.0, 0.6667, 0.0633], ["C", 0.0, 0.1667, 0.0633], ["Si", 0.1667, 0.5, 0.1014], ["Si", 0.3333, 0.8333, 0.1014], ["Si", 0.1667, 1.0, 0.1014], ["Si", 0.3333, 0.3333, 0.1014], ["Si", 0.5, 0.6667, 0.1014], ["Si", 0.5, 0.1667, 0.1014], ["Si", 0.6667, 0.5, 0.1014], ["Si", 0.8333, 0.8333, 0.1014], ["Si", 0.6667, 1.0, 0.1014], ["Si", 0.8333, 0.3333, 0.1014], ["Si", 0.0, 0.6667, 0.1014], ["Si", 0.0, 0.1667, 0.1014], ["C", 0.1667, 0.6667, 0.1141], ["C", 0.3333, 0.0, 0.1141], ["C", 0.1667, 0.1667, 0.1141], ["C", 0.3333, 0.5, 0.1141], ["C", 0.5, 0.8333, 0.1141], ["C", 0.5, 0.3333, 0.1141], ["C", 0.6667, 0.6667, 0.1141], ["C", 0.8333, 0.0, 0.1141], ["C", 0.6667, 0.1667, 0.1141], ["C", 0.8333, 0.5, 0.1141], ["C", 0.0, 0.8333, 0.1141], ["C", 0.0, 0.3333, 0.1141], ["Si", 0.1667, 0.6667, 0.1521], ["Si", 0.3333, 0.0, 0.1521], ["Si", 0.1667, 0.1667, 0.1521], ["Si", 0.3333, 0.5, 0.1521], ["Si", 0.5, 0.8333, 0.1521], ["Si", 0.5, 0.3333, 0.1521], ["Si", 0.6667, 0.6667, 0.1521], ["Si", 0.8333, 0.0, 0.1521], ["Si", 0.6667, 0.1667, 0.1521], ["Si", 0.8333, 0.5, 0.1521], ["Si", 0.0, 0.8333, 0.1521], ["Si", 0.0, 0.3333, 0.1521], ["C", 1.0, 0.5, 0.1647], ["C", 0.1667, 0.8333, 0.1647], ["C", 0.0, 0.0, 0.1647], ["C", 0.1667, 0.3333, 0.1647], ["C", 0.3333, 0.6667, 0.1647], ["C", 0.3333, 0.1667, 0.1647], ["C", 0.5, 0.5, 0.1647], ["C", 0.6667, 0.8333, 0.1647], ["C", 0.5, 1.0, 0.1647], ["C", 0.6667, 0.3333, 0.1647], ["C", 0.8333, 0.6667, 0.1647], ["C", 0.8333, 0.1667, 0.1647], ["Si", 1.0, 0.5, 0.2028], ["Si", 0.1667, 0.8333, 0.2028], ["Si", 0.0, 0.0, 0.2028], ["Si", 0.1667, 0.3333, 0.2028], ["Si", 0.3333, 0.6667, 0.2028], ["Si", 0.3333, 0.1667, 0.2028], ["Si", 0.5, 0.5, 0.2028], ["Si", 0.6667, 0.8333, 0.2028], ["Si", 0.5, 1.0, 0.2028], ["Si", 0.6667, 0.3333, 0.2028], ["Si", 0.8333, 0.6667, 0.2028], ["Si", 0.8333, 0.1667, 0.2028], ["C", 0.1667, 0.6667, 0.2155], ["C", 0.3333, 0.0, 0.2155], ["C", 0.1667, 0.1667, 0.2155], ["C", 0.3333, 0.5, 0.2155], ["C", 0.5, 0.8333, 0.2155], ["C", 0.5, 0.3333, 0.2155], ["C", 0.6667, 0.6667, 0.2155], ["C", 0.8333, 0.0, 0.2155], ["C", 0.6667, 0.1667, 0.2155], ["C", 0.8333, 0.5, 0.2155], ["C", 0.0, 0.8333, 0.2155], ["C", 0.0, 0.3333, 0.2155], ["H", 0.1667, 0.6667, 0.2371], ["H", 0.3333, 0.0, 0.2371], ["H", 0.1667, 0.1667, 0.2371], ["H", 0.3333, 0.5, 0.2371], ["H", 0.5, 0.8333, 0.2371], ["H", 0.5, 0.3333, 0.2371], ["H", 0.6667, 0.6667, 0.2371], ["H", 0.8333, 0.0, 0.2371], ["H", 0.6667, 0.1667, 0.2371], ["H", 0.8333, 0.5, 0.2371], ["H", 0.0, 0.8333, 0.2371], ["H", 0.0, 0.3333, 0.2371], ["Sc", 0.3634, 0.688, 0.715], ["Sc", 0.8449, 0.0354, 0.6727], ["O", 0.637, 0.49, 0.9164], ["O", 0.9995, 0.9978, 0.5861], ["O", 0.7292, 0.5171, 0.6826], ["Sc", 0.6659, 0.0076, 0.6105], ["O", 0.4949, 0.4967, 0.9676], ["O", 0.8293, 0.671, 0.9673], ["O", 0.9975, 0.1613, 0.9232], ["Sc", 0.5049, 0.6845, 0.6548], ["O", 0.471, 0.7221, 0.7499], ["O", 0.0267, 0.3379, 0.7557], ["O", 0.0196, 0.3408, 0.6292], ["Sc", 0.6384, 0.3818, 0.7676], ["Sc", 0.3387, 0.8376, 0.6105], ["O", 0.8419, 0.6749, 0.5848], ["O", 0.6895, 0.1792, 0.6361], ["O", 0.7076, 0.028, 0.7487], ["O", 0.0148, 0.2054, 0.6893], ["Sc", 0.8393, 0.98, 0.9401], ["O", 0.8046, 0.8079, 0.9163], ["O", 0.3793, 0.3317, 0.6793], ["O", 0.6779, 0.3318, 0.5852], ["Sc", 0.7511, 0.3462, 0.6662], ["O", 0.5798, 0.4418, 0.8003], ["O", 0.8302, 0.1495, 0.9665], ["O", 0.0047, 0.5, 0.9665], ["O", 0.0007, 0.5011, 0.5849], ["Sc", 0.5401, 0.4699, 0.7001], ["Sc", 0.1854, 0.1903, 0.9428], ["Sc", 0.9915, 0.6589, 0.6098], ["Sc", 0.6529, 0.6335, 0.9449], ["O", 0.497, 0.6572, 0.9199], ["Sc", 0.9759, 0.3222, 0.9451], ["O", 0.8407, 0.4932, 0.6334], ["Sc", 0.8673, 0.5423, 0.7161], ["O", 0.1674, 0.834, 0.5864], ["O", 0.676, 0.8511, 0.585], ["Ba", 0.4969, 0.3617, 0.6206], ["O", 0.6917, 0.8966, 0.8544], ["Ba", 0.5362, 0.6414, 0.8191], ["O", 0.6619, 0.5016, 0.7342], ["Ba", 0.8488, 0.1644, 0.8808], ["O", 0.0275, 0.7159, 0.6854], ["O", 0.9028, 0.369, 0.9127], ["Ba", 0.7154, 0.3663, 0.8317], ["O", 0.325, 0.6719, 0.5848], ["Ba", 0.922, 0.6019, 0.9262], ["O", 0.66, 0.0053, 0.6887], ["Sc", 0.6273, 0.0071, 0.8304], ["Sc", 0.4577, 0.4685, 0.901], ["O", 0.617, 0.1396, 0.8564], ["O", 0.3364, 0.9897, 0.6349], ["O", 0.1628, 0.1684, 0.6345], ["O", 0.0069, 0.0041, 0.9659], ["Ba", 0.537, 0.2053, 0.9299], ["Sc", 0.1837, 0.0135, 0.615], ["Sc", 0.0277, 0.3653, 0.7147], ["Sc", 0.6334, 0.1337, 0.7209], ["O", 0.5019, 0.9876, 0.5852], ["O", 0.8336, 0.0022, 0.6306], ["Ba", 0.098, 0.5864, 0.7739], ["Sc", 0.8325, 0.3354, 0.6091], ["O", 0.5233, 0.6501, 0.695], ["O", 0.32, 0.1528, 0.5862], ["Sc", 0.16, 0.8082, 0.7181], ["O", 0.6643, 0.8259, 0.9667], ["O", 0.5667, 0.1911, 0.6863], ["O", 0.1663, 0.6593, 0.63], ["Sc", 0.6486, 0.7874, 0.8898], ["O", 0.8106, 0.3266, 0.7268], ["O", 0.1588, 0.3311, 0.9663], ["O", 0.331, 0.7961, 0.6829], ["O", 0.8346, 0.1677, 0.5853], ["O", 0.679, 0.6857, 0.64], ["O", 0.3233, 0.1556, 0.9662], ["O", 0.4829, 0.8601, 0.804], ["Sc", 0.1337, 0.6113, 0.6708], ["O", 0.8547, 0.8682, 0.6861], ["Sc", 0.2005, 0.5004, 0.6101], ["O", 0.1597, 0.3328, 0.5843], ["Sc", 0.8621, 0.7206, 0.6643], ["O", 0.3348, 0.6791, 0.9666], ["O", 0.9793, 0.7252, 0.7396], ["Sc", 0.5028, 0.9138, 0.7649], ["O", 0.9847, 0.8219, 0.6302], ["O", 0.7828, 0.1642, 0.8089], ["O", 0.94, 0.4375, 0.6839], ["O", 0.6585, 0.9542, 0.9159], ["Ba", 0.7441, 0.8106, 0.7336], ["Sc", 0.8194, 0.2293, 0.7702], ["O", 0.5779, 0.1713, 0.7599], ["Sc", 0.8062, 0.8122, 0.6093], ["O", 0.3358, 0.5093, 0.6393], ["Sc", 0.2063, 0.3257, 0.666], ["O", 0.8301, 0.4233, 0.7825], ["O", 0.2178, 0.4923, 0.6905], ["O", 0.6834, 0.3424, 0.9667], ["O", 0.1342, 0.6069, 0.7241], ["O", 0.533, 0.588, 0.868], ["O", 0.5084, 0.8601, 0.6356], ["Sc", 0.4985, 0.822, 0.9445], ["O", 0.3585, 0.8895, 0.7353], ["Sc", 0.4874, 0.0002, 0.6649], ["Sc", 0.0138, 0.1716, 0.6104], ["O", 0.499, 0.5119, 0.5852], ["O", 0.4948, 0.9869, 0.9655], ["O", 0.3181, 0.2673, 0.9121]]}, "definitions": "The barrier for holes is the channel's valence edge less the insulator's, and that for electrons is the insulator's conduction edge less the channel's. By our own rule, the glass's valence edge passes over one filled level for every 20 anions, which in oxides usually puts it 0.2 to 0.7 eV under the highest, and with nitrogen can put it further. Its conduction edge passes over up to as many empty levels that are spread over fewer than ten atoms.", "run_times": ["r²SCAN and HSE06 on the channel's crystal (8 atoms): 8 s on 16 vCPUs (Intel Xeon).", "melt, quench and vibrations of the glass with PET-MAD, 6 runs (108 atoms): 1,109 to 1,247 s each on 4 vCPUs (Intel Xeon).", "r²SCAN relaxation of the glass in the DFT code, 6 runs (108 atoms): 198 to 375 s each on 16 vCPUs (AMD EPYC, Intel Xeon).", "levels of the glass in the DFT code, once with HSE06 and twice with dielectric-dependent PBE0, 6 runs (108 atoms): 497 to 1,147 s each on 16 vCPUs (Intel Xeon).", "melt and quench of the insulator on the channel with PET-MAD, 10 runs (276 atoms): 620 to 1,332 s each on 16 vCPUs (AMD EPYC, Intel Xeon).", "r²SCAN relaxation of the stack in the DFT code, 10 runs (372 atoms): 246 to 1,023 s each on 16 vCPUs (AMD EPYC, Intel Xeon)."]}